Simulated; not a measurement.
{"formula": "AuTiF6", "space_group": "C2/m", "property": "effective masses", "method": {"name": "r²SCAN+U+rVV10 without spin–orbit coupling or phonons, as the bare bands' conductivity masses, averaged over each edge's carriers at 300 K", "program": "The DFT code and BoltzTraP2 26.3.1"}, "notes": ["The layers lie in the bc plane.", "A carrier's mass is the harmonic mean over directions.", "The distance to the next band is the least at one k-point, among the states within 0.1 eV of the edge.", "Spin–orbit coupling on its heavy atoms can change the masses markedly.", "The moments are held in their order, which a real crystal may have lost at 300 K. Another order, even of nearly the same energy, can halve or double a heavy mass.", "Values are capped at 50 mₑ. A heavier mass is only rough, and the interpolation's noise can make it far too light.", "These masses can depend strongly on the U, and with the same U two codes differed by a quarter in one of our tests. Real carriers in such a crystal may hop as small polarons, which are left out.", "The remaining notes are on the crystal's structure and ground state.", "With spin–orbit coupling a gap in r²SCAN+U+rVV10 is usually too narrow, so it needn't be nearer the real one than the gap without.", "r²SCAN+U+rVV10 can choose the wrong magnetic order, or give one to a crystal that really has none."], "caution": "Some of these results are doubtful; see the notes after them.", "structure": {"cell": {"a": 8.039, "b": 5.709, "c": 5.096, "beta": 112.02}, "sites": [["Au", "2a", 0, 0, 0], ["Ti", "2d", 0, 0.5, 0.5], ["F", "4i", 0.279, 0, 0.5198], ["F", "8j", 0.0809, 0.2662, 0.7878]], "relaxed_in": "r²SCAN+U+rVV10 (U = 1.4 eV on Ti)", "starting_structure": "a calculated one from the Alexandria database"}, "values": {"electron_mass_mₑ": 17, "electron_masses_by_direction_mₑ": {"along b": 9.6, "along c": 15, "normal to the bc plane": "over 50"}, "electron_mass_within_layers_mₑ": 12, "electron_density_of_states_mass_mₑ": 22, "effective_density_of_conduction_states_at_300_K_per_cm3": 2.6e+21, "distance_to_the_next_conduction_band_of_its_spin_eV": 1.61, "hole_mass_mₑ": 25, "hole_masses_by_direction_mₑ": {"along b": 16, "at 4° from c": 21, "at 4° from the normal to the bc plane": "over 50"}, "hole_mass_within_layers_mₑ": 18, "hole_density_of_states_mass_mₑ": 14, "effective_density_of_valence_states_at_300_K_per_cm3": 1.4e+21, "distance_to_the_next_valence_band_of_its_spin_eV": 0.53}, "ground_state": {"method": "r²SCAN+U+rVV10", "program": "dft", "energy_above_hull_meV_per_atom": 54, "magnetic_order": "antiferromagnetic"}, "notes_on_the_results": {"notes": ["Electrons: 9.58 mₑ along b, 14.9 along c and 210 normal to the bc plane, with a harmonic mean of 17.0. Within the layers the mass runs from 9.58 mₑ along b to 14.9 along c, with a harmonic mean of 11.7. Their density-of-states mass, with all bands and valleys, is 22.1 mₑ. At the edge's own wavevector, the next band of its spin lies 1.78 eV higher. Among the states within 0.1 eV of the edge, that vertical distance falls to about 1.61 eV.", "Holes: 15.5 mₑ along b, 20.8 at 4° from c and 130 at 4° from the normal to the bc plane, with a harmonic mean of 25.0. Within the layers the mass runs from 15.5 mₑ along b to 20.9 along c, with a harmonic mean of 17.8. Their density-of-states mass, with all bands and valleys, is 14.3 mₑ. At the edge's own wavevector, the next band of its spin lies 0.61 eV lower. Among the states within 0.1 eV of the edge, that vertical distance falls to about 0.53 eV.", "The gap of these bands, 1.50 eV, is well under HSE06's, 3.07, so their edges may be other states than the real ones, or have other shapes.", "The magnetic cell is twice as large as the crystal's primitive cell. That folds the bands, so the next band can be the same one, brought from another wavevector.", "The remaining notes are on the crystal's structure and ground state.", "The crystal has moments on Au, which has no U, and in our tests on such compounds the gap in r²SCAN+U+rVV10 was typically a third of HSE06's."], "on_the_method": {"known_error": "We have no test on magnets or on bands as narrow as its electrons' and holes', whose masses depend strongly on the functional and the U, and whose real carriers often hop as small polarons."}}, "run_times": {"this_property": ["r²SCAN+U+rVV10 single point with band energies, 5 runs (16 atoms, 192 k-points, spin-polarised): from 14 s (bands at 1 k-point) to 42 s (bands at 320 k-points) on 16 vCPUs (AMD EPYC), summing to 2.3 min.", "BoltzTraP2, band interpolation and Boltzmann transport (16 atoms, 4 bands, 348 irreducible k-points): 4 s on 4 vCPUs (AMD EPYC).", "Together these used 38 vCPU-minutes."]}}